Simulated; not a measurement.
{"formula": "CuCrRuO6", "space_group": "Cc", "property": "electric field gradients and quadrupole couplings", "method": {"name": "r²SCAN+U (U = 3 eV on Cu and 1 eV on Cr)", "program": "dft", "known_error": "In our tests on 74 crystals, none a known magnet or with a U, 83 quadrupole couplings lay typically 10% from the measured ones, but small ones can be far off, and in four salts with nearly degenerate d orbitals Fe's Mössbauer splittings were mostly 1.6 to 3 times too large."}, "notes": ["The gradients are for atoms at rest. Vzz is the tensor's principal value of largest size. A coupling is the size of eQVzz/h, for the isotope's tabulated quadrupole moment Q (Stone, IAEA, INDC(NDS)-0833, 2021). A site's number counts its element's sites in the structure's order.", "The gradients are those of the magnetic state, whose order, uneven filling of the orbitals or slight distortion can give a site a gradient or an asymmetry that the structure's symmetry forbids. Where it makes a site's atoms differ, the largest is given. An NQR line leaves out the hyperfine field of that order, which would split it.", "The remaining notes are on the crystal's structure and ground state.", "A non-collinear magnetic order, of which none was calculated, may be lower.", "r²SCAN+U can choose the wrong magnetic order, or give one to a crystal that really has none.", "Where Cu is beyond divalent, the gap and the moments can be false: r²SCAN with a U gave both to LaCuO₃, whose films are paramagnetic metals (Wang et al., arXiv:2504.07369, 2025).", "With a U, an order of the d orbitals can distort a crystal far more than it really does."], "caution": "Some of these results are doubtful; see the notes after them.", "structure": {"cell": {"a": 5.12, "b": 8.263, "c": 8.803, "beta": 94.01}, "sites": [["Cu", "4a", 0, 0.0029, 0], ["Cr", "4a", 0.0006, 0.3229, 0.739], ["Ru", "4a", 0.0041, 0.3312, 0.2583], ["O", "4a", 0.1272, 0.4979, 0.6373], ["O", "4a", 0.1536, 0.17, 0.6329], ["O", "4a", 0.1654, 0.1794, 0.1284], ["O", "4a", 0.3413, 0.3205, 0.3726], ["O", "4a", 0.3422, 0.3292, 0.8664], ["O", "4a", 0.3756, 0.0018, 0.3643]], "relaxed_in": "r²SCAN+U (U = 3 eV on Cu and 1 eV on Cr)", "starting_structure": "a calculated one from the Alexandria database"}, "values": {"sites": {"Cu": {"Vzz_1e21_V_per_m2": -16.8, "asymmetry": 0.19, "Vzz_axis": "at 90° to its shortest bond (to O)", "isotope": "63Cu", "quadrupole_coupling_size_MHz": 89.5, "highest_NQR_line_MHz": 45.0}, "Cr": {"Vzz_1e21_V_per_m2": -3.52, "asymmetry": 0.15, "isotope": "53Cr", "quadrupole_coupling_size_MHz": 12.8, "highest_NQR_line_MHz": 6.41}, "Ru": {"Vzz_1e21_V_per_m2": -3.61, "asymmetry": 0.82, "isotope": "101Ru", "quadrupole_coupling_size_MHz": 40.1, "highest_NQR_line_MHz": 10.9}, "O1": {"Vzz_1e21_V_per_m2": -2.71, "asymmetry": 0.77, "isotope": "17O", "quadrupole_coupling_size_MHz": 1.68, "highest_NQR_line_MHz": 0.46}, "O2": {"Vzz_1e21_V_per_m2": 3.67, "asymmetry": 0.52, "isotope": "17O", "quadrupole_coupling_size_MHz": 2.27, "highest_NQR_line_MHz": 0.651}, "O3": {"Vzz_1e21_V_per_m2": -4.52, "asymmetry": 0.95, "isotope": "17O", "quadrupole_coupling_size_MHz": 2.8, "highest_NQR_line_MHz": 0.746}, "O4": {"Vzz_1e21_V_per_m2": -6.95, "asymmetry": 0.57, "isotope": "17O", "quadrupole_coupling_size_MHz": 4.3, "highest_NQR_line_MHz": 1.22}, "O5": {"Vzz_1e21_V_per_m2": 2.72, "asymmetry": 0.63, "isotope": "17O", "quadrupole_coupling_size_MHz": 1.68, "highest_NQR_line_MHz": 0.473}, "O6": {"Vzz_1e21_V_per_m2": 2.79, "asymmetry": 0.6, "isotope": "17O", "quadrupole_coupling_size_MHz": 1.73, "highest_NQR_line_MHz": 0.488}}}, "ground_state": {"method": "r²SCAN+U", "program": "dft", "energy_above_hull_meV_per_atom": 120, "magnetic_order": "antiferromagnetic"}, "notes_on_the_results": {"notes": ["By Löwdin's projections, Cu's d orbitals hold 9.23 electrons, and dxy + dx²−y² − (dxz + dyz)/2 − dz² is −0.60, with z along the axis of Vzz. These counts move charge from anions to cations, so they compare only between sites with like neighbours, and to about 0.03 electron. A positive imbalance makes Vzz more positive, but uneven p orbitals, which aren't counted, often outweigh it.", "Where the asymmetry is near 1, Vzz's sign and axis say little.", "The remaining notes are on the crystal's structure and ground state.", "The crystal's relaxation began in space group P-31c with 18 atoms in the primitive cell, and didn't keep that symmetry.", "Against the structure on which the magnetic orders were first compared, the lowest one's relaxation shifts atoms by up to 0.10 Å.", "The electrons with a U may settle in several states, and this is the lowest that a search found in this cell.", "The crystal has moments on Ru, which has no U, and in our tests on such compounds so narrow a gap in r²SCAN+U was typically a seventh of HSE06's.", "The ground state leaves out spin–orbit coupling, which is strong on Ru, and can change or remove the moments, and with them the order and any gap."]}, "run_times": {"this_property": ["r²SCAN+U single point with electric field gradients (18 atoms, 216 k-points, spin-polarised): 88 s on 16 vCPUs (AMD EPYC).", "r²SCAN+U single point (18 atoms, 216 k-points, spin-polarised): 93 s on 16 vCPUs (AMD EPYC).", "Together these used 48 vCPU-minutes."]}}